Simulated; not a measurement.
{"formula": "Na10SrSn12", "space_group": "I-43m", "property": "band gap", "method": {"name": "HSE06, without phonons or spin–orbit coupling, but for the values that name the coupling", "program": "dft", "known_error": "In our tests on 150 semiconductors to which it gave 1 to 4 eV, HSE06 missed the measured gap by 0.3 eV on average, and was up to about 1 eV too narrow in ionic ones."}, "notes": ["HSE06's band edges were sought on its k-mesh, at points where the ground state's bands lie at or near their edges, and where its own levels pointed to a narrower gap. So a place that symmetry doesn't fix is usually taken from those bands, and is only rough.", "The change that spin–orbit coupling makes to the gap is from HSE06 made self-consistent with it.", "Coordinates of k are in the reciprocal axes of the conventional cell."], "structure": {"cell": {"a": 11.261}, "sites": [["Na", "8c", 0.1941, 0.1941, 0.1941], ["Na", "12d", 0.25, 0.5, 0], ["Sr", "2a", 0, 0, 0], ["Sn", "24g", 0.0917, 0.0917, 0.7202]], "relaxed_in": "r²SCAN", "starting_structure": "a measured one from the Crystallography Open Database"}, "values": {"band_gap_eV": 1.02, "gap_type": "indirect, but nearly direct", "valence_top_at": "N", "conduction_bottom_at": "near k = (0.5, 0.5, 0.17)", "least_direct_gap_eV": 1.04, "least_direct_gap_at": "near k = (0.5, 0.5, 0.11)", "band_gap_with_spin_orbit_eV": 1.0, "least_direct_gap_with_spin_orbit_eV": 1.03}, "ground_state": {"method": "r²SCAN", "program": "dft", "energy_above_hull_meV_per_atom": 0, "band_gap_eV": 0.94, "band_gap_with_spin_orbit_eV": 0.93, "magnetic_order": "none"}, "notes_on_the_results": {"notes": ["At their nearest, the two edges' k-points lie 0.09 Å⁻¹ apart."]}, "run_times": {"this_property": ["HSE06 single point with band energies (23 atoms, 3×3×3 k-mesh, bands at 5 k-points): 74 s on 32 vCPUs (AMD EPYC).", "HSE06 single point with band energies (23 atoms, 2×2×2 k-mesh, bands at 2 k-points): 64 s on 16 vCPUs (AMD EPYC).", "HSE06+SOC single point with band energies (23 atoms, 2×2×2 k-mesh, bands at 2 k-points): 4.5 min on 32 vCPUs (AMD EPYC).", "Together these used 3.3 vCPU-hours."]}}